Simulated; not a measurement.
{"formula": "C12H9N3O2S", "space_group": "P-1", "property": "orbital make-up of the electronic states", "method": {"name": "r²SCAN+rVV10, with Löwdin's projections of the states", "program": "our DFT code", "known_error": "In our tests on 61 crystals, our DFT code and VASP agreed within 0.05 eV on a centre and 1 point on a share nine times in ten, but another choice of orbitals often changes a share by 10 to 60% of itself, and typically moves a centre by 0.1 eV, or by 0.3 for an early metal's d and 0.7 for a metal's p."}, "notes": ["Our DFT code projects the states on free atoms' orbitals, made orthogonal by Löwdin's method, and our own script averages over energy, so counts and shares are approximate.", "A shell's centre is the mean energy of the middle 80% of its filled states, over all its element's atoms, and its marks are the means around their 10% and 90% points. Its count includes its share of the bonds, so a formally empty shell has one too.", "Energies are from the valence-band top, and states are counted down to −12 eV. A shell may have gaps between its marks, so its centre is a mean and needn't be a level. Weight in a distant band can pull a mark far out, and the centre too.", "The shares of the highest filled and the lowest empty state are means over any states that are degenerate with them. Those within 0.3 eV can differ, since a flatter band nearby can outweigh that state.", "The rest of the states lies in shells that aren't named, such as most elements' outer s, or in no orbital, as between the atoms.", "The remaining notes are on the crystal's structure and ground state.", "In a crystal of molecules, the gap in r²SCAN+rVV10 was typically 35 to 45% narrower than by G₀W₀ in our tests."], "caution": "Some of these results are doubtful; see the notes after them.", "values": {"filled_shells": {"C 2p": {"electrons_per_atom": 2.6, "centre_eV": -5.62, "lower_mark_eV": -10.3, "upper_mark_eV": -1.5}, "H 1s": {"electrons_per_atom": 0.7, "centre_eV": -6.49, "lower_mark_eV": -10.6, "upper_mark_eV": -3.4}, "O 2p": {"electrons_per_atom": 4.3, "centre_eV": -6.1, "lower_mark_eV": -10.8, "upper_mark_eV": -2.4}, "N 2p": {"electrons_per_atom": 3.4, "centre_eV": -5.44, "lower_mark_eV": -10.9, "upper_mark_eV": -1.5}, "S 3p": {"electrons_per_atom": 4.3, "centre_eV": -1.67, "lower_mark_eV": -5.3, "upper_mark_eV": -0.4}}, "shares_within_0.3_eV_of_the_valence_band_top_percent": {"C 2p": 62, "O 2p": 15, "S 3p": 13, "N 2p": 7, "H 1s": 1, "the rest": 1}, "shares_within_0.3_eV_of_the_conduction_band_bottom_percent": {"C 2p": 73, "N 2p": 20, "O 2p": 2, "the rest": 4}, "shares_of_the_highest_filled_state_percent": {"C 2p": 69, "O 2p": 15, "S 3p": 11, "N 2p": 3, "H 1s": 1, "the rest": 1}, "shares_of_the_lowest_empty_state_percent": {"C 2p": 72, "N 2p": 21, "O 2p": 2, "the rest": 4}}, "structure": {"cell": {"a": 7.618, "b": 7.932, "c": 10.105, "alpha": 89.68, "beta": 68.98, "gamma": 73.73}, "sites": [["C", "2i", 0.0151, 0.2647, 0.4387], ["C", "2i", 0.0353, 0.1951, 0.5644], ["C", "2i", 0.1126, 0.7231, 0.3039], ["C", "2i", 0.1664, 0.1889, 0.3046], ["C", "2i", 0.1996, 0.0507, 0.5544], ["C", "2i", 0.2424, 0.599, 0.8814], ["C", "2i", 0.2595, 0.3387, 0.9574], ["C", "2i", 0.2686, 0.5838, 0.302], ["C", "2i", 0.278, 0.5269, 0.4317], ["C", "2i", 0.2896, 0.2033, 0.0545], ["C", "2i", 0.3233, 0.0465, 0.2976], ["C", "2i", 0.3391, 0.9781, 0.4231], ["H", "2i", 0.1, 0.7709, 0.2058], ["H", "2i", 0.1825, 0.5249, 0.7024], ["H", "2i", 0.212, -0.0015, 0.651], ["H", "2i", 0.2761, 0.0803, 0.0164], ["H", "2i", 0.3815, 0.5152, 0.2026], ["H", "2i", 0.4009, 0.4164, 0.4319], ["H", "2i", 0.4368, 0.1827, 0.0579], ["H", "2i", 0.4376, 0.9863, 0.1964], ["H", "2i", 0.4658, 0.8671, 0.4135], ["O", "2i", 0.1426, 0.2708, 0.1915], ["O", "2i", 0.2711, 0.5009, 0.9889], ["N", "2i", 0.1414, 0.5983, 0.5573], ["N", "2i", 0.2207, 0.4882, 0.793], ["N", "2i", 0.2281, 0.3256, 0.8414], ["S", "2i", 0.2389, 0.8074, 0.8757]], "relaxed_in": "r²SCAN+rVV10", "starting_structure": "a measured one from the Crystallography Open Database"}, "ground_state": {"method": "r²SCAN+rVV10", "program": "our DFT code", "energy_above_hull_meV_per_atom": 283, "magnetic_order": "none"}, "notes_on_the_results": {"notes": ["What a shell has below the lowest energy that is counted, as in the 2s bands of N, O and F, is left out, so its count can be short. That limit may run through a band here, so the marks and centres of C 2p, H 1s, O 2p and N 2p may depend on it.", "The remaining notes are on the crystal's structure and ground state.", "Its volume ends 6% smaller than in the measured structure from which it began. The calculation leaves out thermal and zero-point expansion."]}, "run_times": {"this_property": ["Our DFT code, r²SCAN+rVV10 single point with density of states (54 atoms, 48 k-points, 384-point k-mesh for the density of states): 2.9 min on 16 vCPUs (Intel Xeon)."]}}